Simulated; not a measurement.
{"material": "amorphous SiO₂/largely crystalline HfO₂ with an oxide layer of 50% La and 50% Zr, at 3.6×10¹⁴ cations/cm²", "family": "thinner and thicker dipole layers between amorphous silica and largely crystalline hafnia", "design": {"dopant": "La", "codopant": "Zr", "share": 50, "cations": 4}, "added_cations_1e14_per_cm2": {"La": 1.81, "Zr": 1.81}, "method": "Learned potentials made this structure. NEP89 quenched the two films, and PET-MAD relaxed them, and then, with every mass set to 25 u, melted the middle of the stack at 5000 K, held it at 3200 K for 4.5 ps, cooled it to 1400 K in 9 ps and then to 100 K, and relaxed it. r²SCAN at 500 eV (PAW, Γ point, dipole correction) then relaxed it for up to 12 steps, towards 0.12 eV/Å. Atoms tagged 0 stayed where the potentials put them, and those tagged 2 moved as one body. The undoped stacks' and crystalline oxides' values were calculated beforehand in the DFT code, with the same PAW files. A threshold shift is the vacuum step of a blank, which is the same stack with a layer of HfO₂, less this stack's. The blank's layer has as many cations as this one. What HSE06 adds to the blank is taken from a blank with eight. No cell was tested for whether bonds still join the silica to the hafnia.", "check_against_measurements": "At this dose the method failed its check. With La, Al and Y, mean shifts from the blank were 0.165 V off, where predicting no shift gives 0.166, though the three came out in the measured order. From the stack with no layer, which wasn't the check's zero, they were 0.05 V off. The measured values were interpolated or scaled from other doses, and the other elements and quantities are unchecked at this one. Measured with La alone, in other stacks: −55 mV for each 10¹⁴/cm² (Suarez-Segovia et al., IEEE Electron Device Letters), and −0.35 V from a cap of unknown dose (Sato et al., VLSI Symposium 2008). No measured shift was compared for Zr.", "limits": "There is no silicon channel, gate metal or fixed charge, and the layer was put at the interface by hand. The potentials have no explicit long-range electrostatics. PET-MAD's energies favour large dipoles more than r²SCAN's do, so it probably exaggerates differences between layers. The slab's free faces can set its gap. The melt's height is fixed by an assumed volume for each oxide, which the added thickness mostly repeats.", "note": "This is one small glass. Its step scatters from glass to glass by 0.6 to 1.2 V, depending on the layer, so only the mean of many is a prediction. A state's shares are as the DFT code divides it among the atoms, and another division would give other shares.", "zero_of_the_shifts": "The blank only adds HfO₂ to HfO₂, which should shift nothing, yet its vacuum step lies 0.21 ± 0.05 V from that of the stack with no layer, for an unknown cause. So the zero of these shifts is unsure by about that much, and those from the blank were mostly more negative than the measured ones.", "threshold_shift_of_all_cells_V": {"mean": -0.257, "standard_error": 0.071, "cells": 127, "mean_from_the_stack_with_no_layer": -0.046}, "r2SCAN": {"vacuum_step_hafnia_less_silica_eV": -1.244, "slab_gap_eV": 4.404, "highest_filled_state_shares": {"O": 0.95, "Si": 0.0, "Hf": 0.04, "Zr": 0.0, "La": 0.0}, "lowest_empty_state_shares": {"O": 0.36, "Si": 0.01, "Hf": 0.29, "Zr": 0.11, "La": 0.22}, "threshold_shift_V": -1.003, "largest_force_left_eV_per_angstrom": 0.117, "dopants": {"La": {"effective_coordination_number": 5.53, "oxygen_bond_angstrom": 2.411, "share_of_its_oxygens_on_Si": 0.33, "share_of_its_oxygens_on_Hf": 0.83}, "Zr": {"effective_coordination_number": 4.68, "oxygen_bond_angstrom": 2.02, "share_of_its_oxygens_on_Si": 0.44, "share_of_its_oxygens_on_Hf": 0.44}}, "Si_O_Si_bridges": 44, "oxygens_on_one_Si": 8, "O_O_bonds": 0}, "structure_from_the_learned_potentials": {"cell_angstrom": [10.5, 10.5, 28.0], "elements": "O O O O Si Si O Si Si Si Si O O Si O O O O Si O O O Si O O O Si Si O Si Si Si Si O O O O Si O O O Si O Si O O O O Si O O O O O O Si Si O Si O O O O O Si O O O O Si O O Hf O O O O O O O O O O O O O O Hf O Hf O Hf O O Hf O O O O O Hf Hf O Hf O O O O O Hf O Hf Hf Hf O Hf O Hf O Hf O O O O O O Hf Hf Hf O Hf O O O Hf Hf Hf O O O O Hf Hf O O O O O O O Zr La La O Zr", "tags": "11100110101111110100100100100100010101110111101110000011010011101010010111211112112221122211221212112121222222211222121212121112221211212112111211111111111", "positions_angstrom": [[1.704, 3.988, 11.171], [8.448, 0.625, 17.152], [9.509, 9.331, 14.896], [1.158, 9.436, 7.306], [10.282, 9.322, 8.112], [7.017, 6.534, 12.41], [2.838, 2.25, 15.116], [3.871, 9.848, 6.62], [2.324, 1.216, 13.99], [7.702, 5.45, 6.572], [3.588, 0.313, 9.507], [4.202, 6.443, 10.94], [0.775, 7.116, 16.219], [6.949, 9.212, 13.748], [2.77, 6.827, 12.96], [9.876, 3.402, 12.009], [6.388, 6.367, 6.373], [1.757, 8.773, 11.538], [8.786, 3.986, 8.965], [4.925, 8.612, 6.45], [10.271, 4.524, 9.362], [4.45, 1.598, 8.942], [5.206, 7.167, 7.133], [5.968, 0.588, 17.127], [5.641, 7.363, 8.698], [8.546, 9.056, 5.532], [4.087, 5.995, 12.504], [4.771, 2.083, 7.429], [7.656, 3.997, 5.837], [1.204, 4.996, 9.985], [1.164, 9.407, 5.694], [3.706, 4.853, 8.028], [9.131, 0.048, 5.935], [4.966, 4.908, 9.106], [3.899, 6.18, 7.093], [7.95, 3.686, 10.307], [9.299, 10.493, 7.565], [8.352, 3.84, 11.86], [7.488, 2.804, 12.697], [6.77, 9.149, 15.297], [9.624, 7.906, 7.652], [0.948, 9.994, 10.847], [1.078, 6.406, 10.786], [6.887, 1.674, 13.637], [4.49, 10.371, 10.8], [0.422, 7.996, 5.286], [2.075, 0.473, 10.129], [6.739, 6.518, 10.809], [5.422, 6.285, 9.879], [3.931, 3.467, 7.197], [6.352, 2.299, 7.296], [4.395, 0.877, 6.385], [0.125, 0.099, 5.229], [2.744, 9.601, 5.436], [5.575, 9.322, 12.886], [1.433, 7.297, 12.128], [9.46, 7.758, 6.016], [5.443, 1.428, 12.921], [7.792, 2.586, 6.643], [8.871, 6.288, 5.796], [8.061, 5.294, 12.529], [6.642, 2.269, 15.114], [7.707, 0.226, 13.444], [8.246, 1.367, 5.653], [4.69, 0.078, 12.384], [8.867, 2.793, 7.854], [10.443, 0.116, 11.942], [2.251, 5.004, 8.727], [7.91, 5.144, 8.177], [0.911, 3.545, 12.518], [3.472, 9.816, 8.208], [10.487, 9.404, 9.683], [2.018, 2.354, 17.394], [5.739, 9.324, 18.827], [1.47, 9.392, 22.768], [3.248, 9.351, 19.064], [8.72, 5.681, 15.186], [8.6, 3.927, 17.074], [3.935, 4.476, 12.978], [6.712, 5.894, 22.771], [3.183, 2.483, 19.088], [0.804, 4.425, 13.873], [1.784, 7.642, 20.952], [9.527, 9.397, 22.719], [9.524, 5.901, 22.726], [9.468, 2.209, 14.649], [0.52, 2.482, 18.912], [5.564, 0.644, 22.34], [4.314, 4.151, 20.758], [8.156, 5.897, 21.249], [8.621, 7.625, 17.02], [4.577, 7.624, 18.636], [4.314, 0.644, 20.753], [7.04, 4.146, 20.956], [7.206, 5.886, 17.407], [7.039, 0.645, 20.955], [3.302, 4.212, 17.014], [4.27, 5.904, 22.716], [8.413, 5.848, 19.052], [7.712, 7.878, 13.099], [5.568, 4.146, 22.343], [4.587, 0.552, 18.659], [7.038, 7.646, 20.958], [4.627, 4.147, 18.658], [1.787, 0.644, 20.951], [9.566, 0.646, 20.765], [9.526, 2.395, 22.72], [6.713, 9.396, 22.771], [1.785, 4.148, 20.946], [2.902, 9.393, 21.235], [4.271, 9.397, 22.708], [9.851, 0.655, 18.584], [9.776, 7.388, 14.936], [0.322, 0.644, 22.346], [9.566, 4.148, 20.766], [5.564, 7.645, 22.344], [8.422, 9.338, 19.084], [0.322, 4.144, 22.347], [6.021, 4.224, 16.922], [0.32, 7.643, 22.35], [0.662, 0.927, 17.044], [1.468, 5.89, 22.77], [0.4, 9.28, 18.493], [1.469, 2.398, 22.762], [5.58, 6.37, 13.183], [3.155, 5.831, 19.103], [7.148, 2.26, 17.315], [2.905, 5.895, 21.238], [8.154, 9.396, 21.247], [4.272, 2.396, 22.708], [9.85, 4.083, 18.685], [6.713, 2.395, 22.767], [5.744, 5.818, 18.912], [6.079, 7.502, 17.164], [8.156, 2.395, 21.246], [9.758, 7.681, 18.68], [2.903, 2.397, 21.233], [5.724, 2.425, 18.782], [8.438, 2.39, 19.079], [9.567, 7.642, 20.765], [0.452, 5.94, 18.688], [2.009, 5.855, 17.379], [7.132, 9.379, 17.294], [4.314, 7.644, 20.756], [1.444, 2.064, 12.921], [0.229, 7.307, 13.202], [3.29, 0.772, 17.17], [1.329, 0.113, 14.625], [3.315, 0.23, 13.188], [3.278, 7.398, 17.07], [9.867, 4.019, 15.285], [1.935, 9.418, 16.753], [4.626, 3.692, 14.932], [0.729, 4.09, 16.839], [9.969, 0.425, 13.856]]}, "structure_after_r2SCAN": {"cell_angstrom": [10.5, 10.5, 28.0], "elements": "O O O O Si Si O Si Si Si Si O O Si O O O O Si O O O Si O O O Si Si O Si Si Si Si O O O O Si O O O Si O Si O O O O Si O O O O O O Si Si O Si O O O O O Si O O O O Si O O Hf O O O O O O O O O O O O O O Hf O Hf O Hf O O Hf O O O O O Hf Hf O Hf O O O O O Hf O Hf Hf Hf O Hf O Hf O Hf O O O O O O Hf Hf Hf O Hf O O O Hf Hf Hf O O O O Hf Hf O O O O O O O Zr La La O Zr", "tags": "11100110101111110100100100100100010101110111101110000011010011101010010111211112112221122211221212112121222222211222121212121112221211212112111211111111111", "positions_angstrom": [[1.773, 3.843, 11.07], [8.608, 0.085, 16.99], [9.705, 8.883, 15.026], [1.158, 9.436, 7.306], [10.282, 9.322, 8.112], [7.177, 6.289, 12.279], [2.982, 1.869, 15.009], [3.871, 9.848, 6.62], [2.466, 0.912, 13.822], [7.702, 5.45, 6.572], [3.635, 0.282, 9.497], [4.311, 6.365, 10.943], [0.831, 6.567, 16.157], [7.063, 8.88, 13.596], [2.942, 6.782, 12.97], [10.005, 3.099, 11.896], [6.388, 6.367, 6.373], [1.848, 8.658, 11.499], [8.786, 3.986, 8.965], [4.925, 8.612, 6.45], [10.258, 4.535, 9.388], [4.45, 1.598, 8.942], [5.206, 7.167, 7.133], [6.135, 0.048, 16.976], [5.641, 7.363, 8.698], [8.546, 9.056, 5.532], [4.22, 5.883, 12.499], [4.771, 2.083, 7.429], [7.656, 3.997, 5.837], [1.227, 4.926, 9.983], [1.164, 9.407, 5.694], [3.706, 4.853, 8.028], [9.131, 0.048, 5.935], [4.995, 4.874, 9.058], [3.899, 6.18, 7.093], [7.985, 3.52, 10.28], [9.299, 10.493, 7.565], [8.494, 3.591, 11.806], [7.67, 2.581, 12.722], [6.895, 8.692, 15.13], [9.624, 7.906, 7.652], [1.028, 9.892, 10.846], [1.175, 6.293, 10.835], [7.084, 1.336, 13.523], [4.625, 10.207, 10.652], [0.422, 7.996, 5.286], [2.152, 0.41, 10.182], [6.861, 6.309, 10.693], [5.486, 6.225, 9.837], [3.931, 3.467, 7.197], [6.352, 2.299, 7.296], [4.395, 0.877, 6.385], [0.125, 0.099, 5.229], [2.744, 9.601, 5.436], [5.72, 9.042, 12.703], [1.576, 7.193, 12.139], [9.46, 7.758, 6.016], [5.67, 1.158, 12.732], [7.792, 2.586, 6.643], [8.871, 6.288, 5.796], [8.235, 5.071, 12.429], [6.788, 1.803, 15.022], [7.864, -0.13, 13.353], [8.246, 1.367, 5.653], [4.867, -0.17, 12.227], [8.867, 2.793, 7.854], [10.53, -0.045, 11.977], [2.251, 5.004, 8.727], [7.91, 5.144, 8.177], [1.04, 3.292, 12.409], [3.472, 9.816, 8.208], [10.536, 9.377, 9.676], [2.193, 1.793, 17.202], [5.91, 8.766, 18.652], [1.658, 8.813, 22.579], [3.42, 8.787, 18.855], [8.752, 5.209, 15.117], [8.756, 3.38, 16.929], [3.991, 4.374, 12.978], [6.901, 5.315, 22.582], [3.368, 1.896, 18.888], [0.875, 4.152, 13.776], [1.973, 7.063, 20.763], [9.716, 8.818, 22.53], [9.712, 5.322, 22.537], [9.631, 1.778, 14.554], [0.703, 1.911, 18.734], [5.753, 0.065, 22.151], [4.503, 3.572, 20.569], [8.345, 5.319, 21.06], [8.747, 7.112, 16.874], [4.739, 7.073, 18.437], [4.503, 0.066, 20.564], [7.229, 3.567, 20.766], [7.378, 5.355, 17.222], [7.228, 0.067, 20.766], [3.466, 3.686, 16.859], [4.459, 5.325, 22.528], [8.598, 5.297, 18.86], [7.904, 7.625, 12.919], [5.757, 3.567, 22.154], [4.735, 0.002, 18.463], [7.227, 7.067, 20.769], [4.809, 3.612, 18.483], [1.976, 0.065, 20.762], [9.755, 0.067, 20.576], [9.715, 1.817, 22.531], [6.902, 8.817, 22.582], [1.974, 3.569, 20.757], [3.091, 8.815, 21.046], [4.46, 8.818, 22.519], [10.031, 0.085, 18.4], [9.844, 6.934, 14.899], [0.51, 0.065, 22.157], [9.754, 3.569, 20.577], [5.753, 7.066, 22.155], [8.61, 8.776, 18.906], [0.511, 3.566, 22.158], [6.171, 3.706, 16.759], [0.508, 7.064, 22.161], [0.816, 0.378, 16.845], [1.657, 5.312, 22.58], [0.585, 8.718, 18.293], [1.658, 1.819, 22.574], [5.766, 6.156, 13.095], [3.336, 5.277, 18.924], [7.314, 1.715, 17.176], [3.094, 5.317, 21.049], [8.343, 8.817, 21.058], [4.46, 1.818, 22.518], [10.033, 3.511, 18.524], [6.902, 1.816, 22.578], [5.921, 5.286, 18.741], [6.215, 6.955, 16.951], [8.345, 1.816, 21.057], [9.955, 7.115, 18.498], [3.092, 1.818, 21.044], [5.898, 1.888, 18.62], [8.625, 1.824, 18.907], [9.756, 7.064, 20.576], [0.638, 5.367, 18.574], [2.162, 5.3, 17.237], [7.294, 8.836, 17.14], [4.502, 7.065, 20.566], [1.728, 1.873, 12.753], [0.385, 7.138, 13.216], [3.452, 0.204, 16.948], [1.511, -0.236, 14.426], [3.519, -0.021, 13.053], [3.413, 6.836, 16.874], [9.984, 3.588, 15.18], [2.09, 8.866, 16.516], [4.795, 3.315, 14.779], [0.884, 3.559, 16.687], [10.083, -0.05, 13.917]]}, "run_times": ["melt and quench of 2 cells with the learned potential PET-MAD, 64 runs (155 atoms): 3,767 to 5,596 s each on 4 vCPUs (AMD EPYC, Intel Xeon).", "r²SCAN relaxation, 128 runs (155 atoms): 109 to 782 s each on 16 vCPUs (AMD EPYC, Intel Xeon).", "HSE06 single point, 3 runs (155 atoms): 532 to 714 s each on 16 vCPUs (AMD EPYC, Intel Xeon)."]}